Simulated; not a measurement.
{"formula": "La3Pd2CuIn3", "space_group": "P-62m", "property": "optical response and colour of a metal", "method": {"name": "r²SCAN", "program": "dft", "known_error": "In our tests on 21 metals, its reflectance near 633 nm missed the measured one by 4 percentage points in the median, but by 19 to 28 in copper, TiN and AuAl₂, and in an earlier test by 38 in VN."}, "notes": ["The spectrum is that of independent particles, without local fields or spin–orbit coupling. The free electrons' damping isn't calculated, but taken as 0.1 eV. The transitions between bands are smeared by 0.1 eV, and their lifetimes, which would smooth peaks and dips, are left out.", "A reflectance is a flat surface's at normal incidence, and the colour is that of its mirror reflection in daylight. They and ε are means over polarisations. The film is free-standing and has that mean ε, and the sunlight is AM1.5G. The sphere is far smaller than the wavelength, and a value for a range is a mean over photon energy.", "r²SCAN misplaces the f levels of La, so the transitions from or to them are unreliable.", "The lowest plasmon is taken as the first energy at which ε₁ rises through zero with an ε₂ under 2, or under 5 if that zero is sharp. The strongest peak of energy loss can lie far higher. Over 8 eV ε₁ often grazes zero, so the plasmon can be many eV wide, and another zero could have counted. Its energy hasn't been tested against measurement."], "values": {"unscreened_plasma_energy_of_free_electrons_eV": 3.25, "least_unscreened_plasma_energy_over_polarisations_eV": 2.49, "polarisation_of_plasmon_and_onset": "along c", "lowest_plasmon_eV": 11.92, "interband_onset_eV": null, "reflectance_percent": {"450 nm": 48, "550 nm": 57, "633 nm": 55, "650 nm": 55}, "permittivity_at_633_nm": {"ε1": -2.0, "ε2": 20}, "interband_ε2": {"0.5 eV": 45, "0.75 eV": 32, "1 eV": 32, "1.25 eV": 38, "1.5 eV": 29, "2 eV": 20, "3 eV": 11, "5 eV": 7.4}, "plasmonic_quality_−ε1/ε2_at_633_nm": 0.1, "colour_CIELAB": {"L*": 79, "a*": -1, "b*": 8, "C*": 8}, "sunlight_absorbed_by_an_opaque_piece_percent": 42, "daylight_through_a_10_nm_film_percent": 26, "width_of_hyperbolic_range_eV": 0.0, "absorption_of_a_small_sphere_in_water_um2_per_um3": {"400 to 700 nm": 18, "700 to 1350 nm": 5.0}, "mean_interband_ε2_from_800_to_2500_nm": 34}, "structure": {"cell": {"a": 7.696, "c": 4.19}, "sites": [["La", "3f", 0.416, 0, 0], ["Pd", "2d", "1/3", "2/3", 0.5], ["Cu", "1a", 0, 0, 0], ["In", "3g", 0.7623, 0, 0.5]], "relaxed_in": "r²SCAN", "starting_structure": "a calculated one from the Open Quantum Materials Database"}, "ground_state": {"method": "r²SCAN", "program": "dft", "energy_above_hull_meV_per_atom": 0, "magnetic_order": "none"}, "notes_on_the_results": {"notes": ["The free electrons' plasma energy is 3.25 eV (2.5 across c and 4.4 along c). The plasmon is given for light polarised along c, where the crystal conducts best. That polarisation's ε₁ first rises through zero at 0.89 eV, but with an ε₂ of 24 that is too damped to count as a plasmon. The lowest zero that is sharp, or has little loss, is the plasmon at 11.92 eV.", "For light polarised along c, the ε₂ of the transitions between bands is already over 1 at 0.3 eV, the lowest energy that is looked at, so no onset is given. A clear window, in which it stays under 1 just above the plasmon, is looked for only where the plasmon lies under 5 eV.", "At 633 nm, depending on the polarisation, it reflects 57% across c and 53% along c, a contrast of 4 points.", "The absorption of a small sphere of it in water has no strong, clear peak between 0.5 and 5 eV, but rises to 73 μm² per μm³ by 5 eV. The sphere's plasmon needs ε₁ near −3.5 and a small ε₂.", "From 2.45 eV to 3.45 eV, ε₁ is negative for one polarisation and positive for another, and that is the widest of several such stretches. But to count as hyperbolic it has to be larger in size than ε₂ in both, and no such range is 0.05 eV wide. Within that stretch it comes nearest at 2.62 eV, where ε is −3.0 + 12i across c and 2.6 + 11i along c."]}, "run_times": {"this_property": ["r²SCAN single point with independent-particle optics (9 atoms, 396 k-points, 172 bands, k·p interpolation between the k-points): 2.2 min on 4 vCPUs (AMD EPYC)."]}}